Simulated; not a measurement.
{"formula": "HfFePtAl", "space_group": "F-43m", "property": "optical response and colour of a metal", "method": {"name": "r²SCAN", "program": "dft", "known_error": "In our tests on 21 metals, its reflectance near 633 nm missed the measured one by 4 percentage points in the median, but by 19 to 28 in copper, TiN and AuAl₂, and in an earlier test by 38 in VN."}, "notes": ["The spectrum is that of independent particles, without local fields or spin–orbit coupling. The free electrons' damping isn't calculated, but taken as 0.1 eV. The transitions between bands are smeared by 0.1 eV, and their lifetimes, which would smooth peaks and dips, are left out.", "A reflectance is a flat surface's at normal incidence, and the colour is that of its mirror reflection in daylight. They and ε are means over polarisations. The film is free-standing and has that mean ε, and the sunlight is AM1.5G. The sphere is far smaller than the wavelength, and a value for a range is a mean over photon energy. The dip is the lowest clear local minimum from 390 to 750 nm, and its place is only rough.", "These are the figures of the magnetic order that is given, and can change much with that order. The plasma energy and colour can be far off if the moments are false. Its magnetic order, with its orbitals, has less symmetry than the structure, and so adds to any difference between polarisations. Domains, or warmth, would average that part out.", "The lowest plasmon is taken as the first energy at which ε₁ rises through zero with an ε₂ under 2, or under 5 if that zero is sharp. The strongest peak of energy loss can lie far higher. Over 8 eV ε₁ often grazes zero, so the plasmon can be many eV wide, and another zero could have counted. Its energy hasn't been tested against measurement.", "The remaining notes are on the crystal's structure and ground state.", "r²SCAN puts the magnetic metals Cr, Fe and Co too low in energy beside many of their compounds, so one that has been made can seem unstable, most of all where that element is among its competing phases.", "r²SCAN can give a metal moments that are too large, or that the real one lacks, and can choose the wrong order."], "caution": "The crystal's structure or ground state is in some doubt; see the notes after the results.", "values": {"unscreened_plasma_energy_of_free_electrons_eV": 3.32, "lowest_plasmon_eV": 16.67, "interband_onset_eV": null, "reflectance_percent": {"450 nm": 46, "550 nm": 41, "633 nm": 41, "650 nm": 41}, "permittivity_at_633_nm": {"ε1": 6.6, "ε2": 13}, "dip_in_reflectance": {"wavelength_nm": 580, "reflectance_percent": 41}, "interband_ε2": {"0.5 eV": 52, "0.75 eV": 38, "1 eV": 29, "1.25 eV": 20, "1.5 eV": 17, "2 eV": 13, "3 eV": 13, "5 eV": 12}, "colour_CIELAB": {"L*": 71, "a*": 1, "b*": -4, "C*": 4}, "sunlight_absorbed_by_an_opaque_piece_percent": 50, "daylight_through_a_10_nm_film_percent": 31, "width_of_hyperbolic_range_eV": null, "absorption_of_a_small_sphere_in_water_um2_per_um3": {"400 to 700 nm": 12, "700 to 1350 nm": 7.0}, "mean_interband_ε2_from_800_to_2500_nm": 30}, "structure": {"cell": {"a": 6.252}, "sites": [["Hf", "4a", 0, 0, 0], ["Fe", "4c", 0.25, 0.25, 0.25], ["Pt", "4d", 0.75, 0.75, 0.75], ["Al", "4b", 0.5, 0.5, 0.5]], "relaxed_in": "r²SCAN", "starting_structure": "a calculated one from the Open Quantum Materials Database"}, "ground_state": {"method": "r²SCAN", "program": "dft", "energy_above_hull_meV_per_atom": 114, "magnetic_order": "antiferromagnetic"}, "notes_on_the_results": {"notes": ["The free electrons' plasma energy is 3.32 eV (3.4 along a, 3.4 along b and 3.1 along c). The mean ε₁ first rises through zero at 1.25 eV, but with an ε₂ of 21 that is too damped to count as a plasmon. The lowest zero that is sharp, or has little loss, is the plasmon at 16.67 eV.", "Up to 8 eV, the mean ε₂ of the transitions between bands has a local peak of 17 at 2.7 eV. It is already over 1 at 0.3 eV, the lowest energy that is looked at, so no onset is given. A clear window, in which it stays under 1 just above the plasmon, is looked for only where the plasmon lies under 5 eV.", "At 633 nm, depending on the polarisation, the reflectance runs from 39 to 42%, a contrast of 3 points.", "The absorption of a small sphere of it in water has no strong, clear peak between 0.5 and 5 eV, but rises to 40 μm² per μm³ by 5 eV. The sphere's plasmon needs ε₁ near −3.5 and a small ε₂.", "From 5.66 eV to 5.94 eV, ε₁ is negative for one polarisation and positive for another, and that is the widest of several such stretches. But to count as hyperbolic it has to be larger in size than ε₂ in both, and no such range is 0.05 eV wide. Within that stretch it comes nearest at 5.78 eV, where ε is −0.23 + 8.7i along a and 0.22 + 9.2i along c.", "The order of its spins splits polarisations that the structure makes alike, so its contrast between polarisations and any hyperbolic range may owe something to that order, and aren't given as values.", "The remaining notes are on the crystal's structure and ground state.", "In its magnetic order, a distortion strains the crystal by up to 0.2%, which is averaged out in the structure that is given."]}, "run_times": {"this_property": ["r²SCAN single point with independent-particle optics (8 atoms, 720 k-points, 180-point k-mesh for the optics, 133 bands, k·p interpolation between the k-points, spin-polarised): 4.0 min on 4 vCPUs (Intel Xeon)."]}}